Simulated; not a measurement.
{"formula": "MnAl", "space_group": "Pmma", "property": "plasma frequency and Fermi velocity", "method": {"name": "r²SCAN", "program": "The DFT code and BoltzTraP2 26.3.1", "known_error": "In our tests on 28 metals, its plasma frequencies missed the measured ones by 13% in the median and were mostly too high, most of all in the magnets Fe and FeSn, at 1.7 and 2.6 times the measured."}, "notes": ["BoltzTraP2 interpolated the bands from 768 irreducible k-points. The sums over the Fermi surface are at 300 K, without spin–orbit coupling. The plasma frequency is Drude's, unscreened. All electrons are taken to have one mean free path λ, which isn't calculated. Correlations that make electrons heavier are left out.", "These are the figures of the magnetic order that is given, and can change much with that order.", "The remaining notes are on the crystal's structure and ground state.", "r²SCAN can give a metal moments that are too large, or that the real one lacks, and can choose the wrong order.", "r²SCAN's large moments on Mn made several metals' volumes over 5% too large in our tests."], "caution": "The crystal's structure or ground state is in some doubt; see the notes after the results.", "structure": {"cell": {"a": 4.36, "b": 2.838, "c": 4.546}, "sites": [["Mn", "2e", 0.25, 0, 0.1928], ["Al", "2f", 0.25, 0.5, 0.6932]], "relaxed_in": "r²SCAN", "starting_structure": "a calculated one from the Open Quantum Materials Database"}, "values": {"plasma_frequency_eV": 2.85, "rms_fermi_velocity_1e5_m_per_s": 3.11, "resistivity_times_mean_free_path_1e-16_ohm_m2": 20.9, "lowest_plasma_frequency_eV": 2.69, "highest_plasma_frequency_eV": 2.95, "resistivity_times_mean_free_path_along_best_axis_1e-16_ohm_m2": 19.5, "resistivity_times_mean_free_path_along_worst_axis_1e-16_ohm_m2": 22.7}, "ground_state": {"method": "r²SCAN", "program": "dft", "energy_above_hull_meV_per_atom": 32, "magnetic_order": "antiferromagnetic"}, "notes_on_the_results": {"notes": ["The plasma frequency is 2.95 eV along b, 2.90 along a and 2.69 along c, with a root mean square of 2.85. On their own k-mesh, these sums have 0.45 states per eV and atom at the Fermi level.", "The resistivity times λ is 19.5 × 10⁻¹⁶ Ω m² along a, 20.8 along b and 22.7 along c, with a harmonic mean of 20.9.", "The remaining notes are on the crystal's structure and ground state.", "The crystal lies 32 meV per atom above another structure of this formula, one from the Materials Project in space group P4/mmm."]}, "run_times": {"this_property": ["r²SCAN single point with band energies, 5 runs (8 atoms, 768 k-points, spin-polarised): from 11 s (bands at 306 k-points) to 17 s (bands at 768 k-points) on 16 vCPUs (AMD EPYC), summing to 64 s.", "BoltzTraP2, band interpolation and Boltzmann transport, 3 runs (8 atoms, 10 bands): from 4 s (132 irreducible k-points) to 7 s (768 irreducible k-points) on 4 vCPUs (AMD EPYC), summing to 15 s.", "Together these used 18 vCPU-minutes."]}}